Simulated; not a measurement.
{"formula": "CaAu2S2", "space_group": "I4_1/amd", "property": "electronic permittivity and Born charges", "method": {"name": "HSE06 perturbation theory, with the ions held, on the structure from r²SCAN", "program": "dft", "known_error": "In our tests of HSE06 on 19 crystals without moments, the electronic permittivity was typically 2% from the measured one, and at worst 35% too low."}, "notes": ["The indices and the reflectance, at normal incidence, hold well below the gap and above the vibrations, and the polarisability is by Clausius and Mossotti's relation. A single permittivity is a mean over directions, and the single index and the reflectance follow from the mean electronic permittivity. The principal indices are listed lowest first, and the birefringence is their spread.", "Tensors have x along a and y in the plane of a and b, and a Born tensor is that of the atom at its site's listed position, with a row for each direction of the field.", "The structure's stability wasn't tested in HSE06.", "The values leave out spin–orbit coupling.", "The remaining notes are on the crystal's structure and ground state.", "The gap in r²SCAN is typically 20 to 30% too narrow, by our tests.", "With spin–orbit coupling a gap in r²SCAN is usually too narrow, so it needn't be nearer the real one than the gap without."], "caution": "Some of these results are doubtful; see the notes after them.", "values": {"electronic_permittivity": 6.53, "refractive_index": 2.56, "principal_refractive_indices": [2.529, 2.568, 2.568], "birefringence": 0.039, "reflectance_below_the_gap": 0.191, "electronic_polarisability_Å3_per_formula_unit": 17.3, "electronic_permittivity_tensor": [[6.6, 0, 0], [0, 6.6, 0], [0, 0, 6.4]], "born_charges_e": [{"site": "Ca", "mean": 2.84, "tensor": [[2.73, 0, 0], [0, 2.73, 0], [0, 0, 3.06]]}, {"site": "Au", "mean": 0.36, "tensor": [[-0.15, 0, 0], [0, 0.58, 0.56], [0, 0.03, 0.66]]}, {"site": "S", "mean": -1.78, "tensor": [[-1.49, 0, 0], [0, -1.68, 0], [0, 0, -2.19]]}]}, "structure": {"origin_choice": 2, "cell": {"a": 6.012, "c": 12.358}, "sites": [["Ca", "4a", 0, 0.75, 0.125], ["Au", "8d", 0, 0, 0.5], ["S", "8e", 0, 0.25, 0.1069]], "relaxed_in": "r²SCAN", "starting_structure": "a guess, made by putting other elements into another crystal's structure, and relaxing or resizing it with learned potentials"}, "ground_state": {"method": "r²SCAN", "program": "dft", "energy_above_hull_meV_per_atom": 82, "magnetic_order": "none"}, "notes_on_the_results": {"notes": ["Those differ slightly, which adds to the error of any difference between the runs, and can by itself fail a check.", "The field's first k-mesh was too coarse, so HSE06's response is from a finer one."]}, "run_times": {"this_property": ["HSE06 single point (10 atoms, 16 k-points): 8 s on 16 vCPUs (Intel Xeon).", "HSE06 DFPT permittivity and Born charges with their ground state (10 atoms, 16 k-points): 5.5 min on 16 vCPUs (Intel Xeon).", "r²SCAN DFPT permittivity and Born charges with their ground state (10 atoms, 16 k-points): 73 s on 4 vCPUs (Intel Xeon).", "r²SCAN DFPT permittivity and Born charges with their ground state (10 atoms, 75 k-points, further k-points of its own for the field's response): 23 s on 16 vCPUs (AMD EPYC).", "HSE06 DFPT permittivity and Born charges with their ground state (10 atoms, 75 k-points, further k-points of its own for the field's response): 2.2 min on 32 vCPUs (Intel Xeon).", "Together these used 2.9 vCPU-hours."]}}